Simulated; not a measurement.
{"formula": "Ba2FeGe2O7", "space_group": "P-42_1m", "property": "infrared spectrum", "method": {"name": "r²SCAN+U (U = 2.5 eV on Fe), from the harmonic vibrations at Γ and the Born charges, with those charges from Berry phases, and with the electronic permittivity in HSE06", "program": "dft", "known_error": "In our tests of r²SCAN on 200 measured infrared and Raman lines of 41 crystals, half of the frequencies were within 1.6% and nine in ten within 7%, soft ones worst, but no intensity was compared with a measurement; none of those tests was on a magnet."}, "notes": ["In our tests HSE06's electronic permittivity was 5% below the measured one in MnO, and 7 to 25% below PBEsol+U's in four oxides.", "By symmetry, the optical modes are 10A1 + 7B1, seen in Raman spectra alone; 10B2 + 18E, seen in both Raman and infrared spectra; and 6A2, seen in neither.", "Only a few kinds of bond are examined in naming a mode's motion, so it may also stretch others.", "The lines are at their harmonic, transverse frequencies. Stability away from Γ wasn't calculated. Intensities are areas, averaged over directions and for a mole of the formula as it's written. A relative one has the largest as 100, and is null where symmetry forbids the line. Brackets give the direction of the field that is absorbed. Only the main shares of the kinetic energy are given.", "The remaining notes are on the crystal's structure and ground state.", "In our tests on oxides, the gap in r²SCAN with a U missed measured ones by 0.5 eV on average, and was about as often too wide as too narrow.", "r²SCAN+U can choose the wrong magnetic order, or give one to a crystal that really has none."], "caution": "The crystal's structure or ground state is in some doubt; see the notes after the results.", "values": {"infrared_active_lines": 28, "strongest_line_cm-1": 307, "its_intensity_km_per_mol": 1512, "total_intensity_km_per_mol": 6370, "highest_polar_longitudinal_frequency_cm-1": 845, "lines": [{"frequency_cm-1": 51, "symmetry": "B1", "relative_intensity": null, "raman_active": true, "kinetic_energy": "Ba 91%"}, {"frequency_cm-1": 61, "symmetry": "E (⊥ c)", "relative_intensity": 0, "raman_active": true, "kinetic_energy": "Ba 53%, O 29%"}, {"frequency_cm-1": 83, "symmetry": "A2", "relative_intensity": null, "raman_active": false, "kinetic_energy": "Ba 84%"}, {"frequency_cm-1": 87, "symmetry": "E (⊥ c)", "relative_intensity": 6, "raman_active": true, "kinetic_energy": "Ba 63%, Ge 18%"}, {"frequency_cm-1": 89, "symmetry": "A1", "relative_intensity": null, "raman_active": true, "kinetic_energy": "Ba 98%"}, {"frequency_cm-1": 100, "symmetry": "E (⊥ c)", "relative_intensity": 4, "raman_active": true, "kinetic_energy": "Ba 47%, O 21%, Ge 20%"}, {"frequency_cm-1": 103, "symmetry": "B1", "relative_intensity": null, "raman_active": true, "kinetic_energy": "Fe 72%"}, {"frequency_cm-1": 103, "symmetry": "A1", "relative_intensity": null, "raman_active": true, "kinetic_energy": "Ba 84%"}, {"frequency_cm-1": 110, "symmetry": "E (⊥ c)", "relative_intensity": 0, "raman_active": true, "kinetic_energy": "Ba 41%, Ge 31%, Fe 16%"}, {"frequency_cm-1": 115, "symmetry": "A2", "relative_intensity": null, "raman_active": false, "kinetic_energy": "O 49%, Ge 38%", "motion": "turns Ge₂O₇ groups"}, {"frequency_cm-1": 119, "symmetry": "B2 (∥ c)", "relative_intensity": 3, "raman_active": true, "kinetic_energy": "Fe 64%, Ba 27%"}, {"frequency_cm-1": 120, "symmetry": "B1", "relative_intensity": null, "raman_active": true, "kinetic_energy": "O 58%, Ge 32%"}, {"frequency_cm-1": 137, "symmetry": "A1", "relative_intensity": null, "raman_active": true, "kinetic_energy": "Ge 60%, O 36%", "motion": "shifts Ge₂O₇ groups"}, {"frequency_cm-1": 141, "symmetry": "B2 (∥ c)", "relative_intensity": 5, "raman_active": true, "kinetic_energy": "Ba 60%, Fe 16%, Ge 15%"}, {"frequency_cm-1": 143, "symmetry": "E (⊥ c)", "relative_intensity": 0, "raman_active": true, "kinetic_energy": "O 69%", "motion": "bends Ge₂O₇ groups"}, {"frequency_cm-1": 150, "symmetry": "B2 (∥ c)", "relative_intensity": 14, "raman_active": true, "kinetic_energy": "Ba 62%, Ge 19%, O 18%"}, {"frequency_cm-1": 150, "symmetry": "E (⊥ c)", "relative_intensity": 7, "raman_active": true, "kinetic_energy": "Ge 39%, O 33%, Ba 27%", "motion": "turns Ge₂O₇ groups"}, {"frequency_cm-1": 177, "symmetry": "E (⊥ c)", "relative_intensity": 8, "raman_active": true, "kinetic_energy": "O 58%, Fe 29%"}, {"frequency_cm-1": 197, "symmetry": "A2", "relative_intensity": null, "raman_active": false, "kinetic_energy": "O 97%", "motion": "bends Ge₂O₇ groups"}, {"frequency_cm-1": 197, "symmetry": "A1", "relative_intensity": null, "raman_active": true, "kinetic_energy": "O 53%, Ge 34%", "motion": "bends Ge₂O₇ groups"}, {"frequency_cm-1": 213, "symmetry": "B1", "relative_intensity": null, "raman_active": true, "kinetic_energy": "O 99%", "motion": "bends Ge₂O₇ groups"}, {"frequency_cm-1": 220, "symmetry": "B2 (∥ c)", "relative_intensity": 0, "raman_active": true, "kinetic_energy": "O 50%, Ge 49%", "motion": "bends Ge₂O₇ groups"}, {"frequency_cm-1": 220, "symmetry": "E (⊥ c)", "relative_intensity": 10, "raman_active": true, "kinetic_energy": "Fe 60%, O 23%"}, {"frequency_cm-1": 236, "symmetry": "A1", "relative_intensity": null, "raman_active": true, "kinetic_energy": "O 98%", "motion": "bends Ge₂O₇ groups"}, {"frequency_cm-1": 248, "symmetry": "E (⊥ c)", "relative_intensity": 1, "raman_active": true, "kinetic_energy": "O 88%", "motion": "bends Ge₂O₇ groups"}, {"frequency_cm-1": 267, "symmetry": "B2 (∥ c)", "relative_intensity": 0, "raman_active": true, "kinetic_energy": "O 85%", "motion": "bends Ge₂O₇ groups"}, {"frequency_cm-1": 268, "symmetry": "E (⊥ c)", "relative_intensity": 4, "raman_active": true, "kinetic_energy": "O 73%, Fe 22%", "motion": "bends Ge₂O₇ groups"}, {"frequency_cm-1": 297, "symmetry": "B1", "relative_intensity": null, "raman_active": true, "kinetic_energy": "O 65%, Ge 34%", "motion": "bends Ge₂O₇ groups"}, {"frequency_cm-1": 299, "symmetry": "A2", "relative_intensity": null, "raman_active": false, "kinetic_energy": "O 59%, Ge 40%", "motion": "bends Ge₂O₇ groups"}, {"frequency_cm-1": 307, "symmetry": "E (⊥ c)", "relative_intensity": 100, "raman_active": true, "kinetic_energy": "O 75%, Ge 24%", "motion": "bends Ge₂O₇ groups"}, {"frequency_cm-1": 344, "symmetry": "B1", "relative_intensity": null, "raman_active": true, "kinetic_energy": "O 82%", "motion": "bends Ge₂O₇ groups"}, {"frequency_cm-1": 359, "symmetry": "A1", "relative_intensity": null, "raman_active": true, "kinetic_energy": "O 68%, Ge 32%", "motion": "bends Ge₂O₇ groups"}, {"frequency_cm-1": 388, "symmetry": "E (⊥ c)", "relative_intensity": 6, "raman_active": true, "kinetic_energy": "O 92%", "motion": "bends Ge₂O₇ groups"}, {"frequency_cm-1": 391, "symmetry": "B2 (∥ c)", "relative_intensity": 9, "raman_active": true, "kinetic_energy": "O 91%", "motion": "bends Ge₂O₇ groups"}, {"frequency_cm-1": 411, "symmetry": "A2", "relative_intensity": null, "raman_active": false, "kinetic_energy": "O 98%", "motion": "bends Ge₂O₇ groups"}, {"frequency_cm-1": 414, "symmetry": "E (⊥ c)", "relative_intensity": 6, "raman_active": true, "kinetic_energy": "O 69%, Fe 19%", "motion": "stretches Fe–O"}, {"frequency_cm-1": 435, "symmetry": "A1", "relative_intensity": null, "raman_active": true, "kinetic_energy": "O 81%, Ge 19%"}, {"frequency_cm-1": 439, "symmetry": "B2 (∥ c)", "relative_intensity": 16, "raman_active": true, "kinetic_energy": "O 72%, Ge 24%", "motion": "bends Ge₂O₇ groups"}, {"frequency_cm-1": 463, "symmetry": "E (⊥ c)", "relative_intensity": 0, "raman_active": true, "kinetic_energy": "O 76%", "motion": "bends Ge₂O₇ groups"}, {"frequency_cm-1": 483, "symmetry": "B2 (∥ c)", "relative_intensity": 24, "raman_active": true, "kinetic_energy": "O 72%, Ge 27%", "motion": "stretches Ge–O symmetrically"}, {"frequency_cm-1": 493, "symmetry": "A1", "relative_intensity": null, "raman_active": true, "kinetic_energy": "O 78%, Ge 22%", "motion": "stretches Ge–O symmetrically"}, {"frequency_cm-1": 698, "symmetry": "E (⊥ c)", "relative_intensity": 78, "raman_active": true, "kinetic_energy": "O 91%", "motion": "stretches Ge–O"}, {"frequency_cm-1": 704, "symmetry": "E (⊥ c)", "relative_intensity": 48, "raman_active": true, "kinetic_energy": "O 82%, Ge 18%", "motion": "stretches Ge–O antisymmetrically"}, {"frequency_cm-1": 709, "symmetry": "B1", "relative_intensity": null, "raman_active": true, "kinetic_energy": "O 84%, Ge 16%", "motion": "stretches Ge–O antisymmetrically"}, {"frequency_cm-1": 758, "symmetry": "B2 (∥ c)", "relative_intensity": 0, "raman_active": true, "kinetic_energy": "O 95%", "motion": "stretches Ge–O symmetrically"}, {"frequency_cm-1": 759, "symmetry": "E (⊥ c)", "relative_intensity": 2, "raman_active": true, "kinetic_energy": "O 82%, Ge 18%", "motion": "stretches Ge–O antisymmetrically"}, {"frequency_cm-1": 761, "symmetry": "B2 (∥ c)", "relative_intensity": 55, "raman_active": true, "kinetic_energy": "O 80%, Ge 20%", "motion": "stretches Ge–O antisymmetrically"}, {"frequency_cm-1": 763, "symmetry": "A1", "relative_intensity": null, "raman_active": true, "kinetic_energy": "O 95%", "motion": "stretches Ge–O symmetrically"}, {"frequency_cm-1": 777, "symmetry": "A2", "relative_intensity": null, "raman_active": false, "kinetic_energy": "O 84%, Ge 16%", "motion": "stretches Ge–O antisymmetrically"}, {"frequency_cm-1": 779, "symmetry": "A1", "relative_intensity": null, "raman_active": true, "kinetic_energy": "O 82%, Ge 18%", "motion": "stretches Ge–O antisymmetrically"}, {"frequency_cm-1": 836, "symmetry": "E (⊥ c)", "relative_intensity": 12, "raman_active": true, "kinetic_energy": "O 96%", "motion": "stretches Ge–O antisymmetrically"}]}, "structure": {"cell": {"a": 8.516, "c": 5.493}, "sites": [["Ba", "4e", 0.1662, 0.6662, 0.4921], ["Fe", "2a", 0, 0, 0], ["Ge", "4e", 0.3615, 0.8615, 0.0351], ["O", "2c", 0, 0.5, 0.8419], ["O", "4e", 0.3642, 0.8642, 0.7209], ["O", "8f", 0.0793, 0.1879, 0.8187]], "relaxed_in": "r²SCAN+U (U = 2.5 eV on Fe)", "starting_structure": "a calculated one from the Materials Project"}, "ground_state": {"method": "r²SCAN+U", "program": "dft", "energy_above_hull_meV_per_atom": 0, "magnetic_order": "antiferromagnetic"}, "notes_on_the_results": {"notes": ["The Born charges, as means over directions and each element's atoms, are 2.66 for Ba, 2.24 for Fe, 3.00 for Ge and −1.94 for O. A line's dipole needn't follow from the mean Born charges, since their principal values run from 1.51 to 2.60 for Fe and from −3.14 to −1.44 for O.", "The remaining notes are on the crystal's structure and ground state.", "The lowest calculated mixture of competing phases rests on the fitted energy of Fe, with which that metal's compounds are usually off by 0.1 eV for each of its atoms, and seldom by over 0.3. Alloys and other metal-rich compounds of Fe are left out in r²SCAN+U, and one of them might lower the mixture."]}, "run_times": {"this_property": ["r²SCAN+U finite-difference Γ-point phonons with their ground state (24 atoms, 54 k-points, spin-polarised): 43 min on 16 vCPUs (AMD EPYC).", "r²SCAN+U single point with Berry-phase polarisation, 24 runs (24 atoms, 96 k-points, spin-polarised): 1.8 to 4.9 min each on 16 vCPUs (AMD EPYC), summing to 84 min.", "HSE06 single point (24 atoms, 12 k-points, spin-polarised): 3.4 min on 16 vCPUs (AMD EPYC).", "HSE06 DFPT permittivity and Born charges with their ground state (24 atoms, 12 k-points, spin-polarised): 26 min on 32 vCPUs (AMD EPYC).", "Together these used 49 vCPU-hours."]}}